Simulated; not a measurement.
{"formula": "YAuAl", "space_group": "P-62m", "property": "optical response and colour of a metal", "method": {"name": "r²SCAN", "program": "dft", "known_error": "In our tests on 21 metals, its reflectance near 633 nm missed the measured one by 4 percentage points in the median, but by 19 to 28 in copper, TiN and AuAl₂, and in an earlier test by 38 in VN."}, "notes": ["The spectrum is that of independent particles, without local fields or spin–orbit coupling. The free electrons' damping isn't calculated, but taken as 0.1 eV. The transitions between bands are smeared by 0.1 eV, and their lifetimes, which would smooth peaks and dips, are left out.", "A reflectance is a flat surface's at normal incidence, and the colour is that of its mirror reflection in daylight. They and ε are means over polarisations. The film is free-standing and has that mean ε, and the sunlight is AM1.5G. The sphere is far smaller than the wavelength, and a value for a range is a mean over photon energy. The dip is the lowest clear local minimum from 390 to 750 nm, and its place is only rough.", "r²SCAN puts the filled d bands of Au too high, so any transitions from them begin too low, in a true metal by some tenths of an eV.", "The lowest plasmon is taken as the first energy at which ε₁ rises through zero with an ε₂ under 2, or under 5 if that zero is sharp. The strongest peak of energy loss can lie far higher. Over 8 eV ε₁ often grazes zero, so the plasmon can be many eV wide, and another zero could have counted. Its energy hasn't been tested against measurement."], "caution": "The crystal's structure or ground state is in some doubt; see the notes after the results.", "values": {"unscreened_plasma_energy_of_free_electrons_eV": 3.58, "least_unscreened_plasma_energy_over_polarisations_eV": 2.93, "polarisation_of_plasmon_and_onset": "along c", "lowest_plasmon_eV": 13.41, "interband_onset_eV": null, "reflectance_percent": {"450 nm": 48, "550 nm": 53, "633 nm": 55, "650 nm": 56}, "permittivity_at_633_nm": {"ε1": -2.0, "ε2": 19}, "dip_in_reflectance": {"wavelength_nm": 440, "reflectance_percent": 47}, "interband_ε2": {"0.5 eV": 15, "0.75 eV": 21, "1 eV": 30, "1.25 eV": 33, "1.5 eV": 29, "2 eV": 18, "3 eV": 16, "5 eV": 7.8}, "plasmonic_quality_−ε1/ε2_at_633_nm": 0.1, "colour_CIELAB": {"L*": 77, "a*": 1, "b*": 5, "C*": 5}, "sunlight_absorbed_by_an_opaque_piece_percent": 45, "daylight_through_a_10_nm_film_percent": 26, "width_of_hyperbolic_range_eV": 0.0, "absorption_of_a_small_sphere_in_water_um2_per_um3": {"400 to 700 nm": 16, "700 to 1350 nm": 4.6}, "mean_interband_ε2_from_800_to_2500_nm": 27}, "structure": {"cell": {"a": 7.262, "c": 4.099}, "sites": [["Y", "3f", 0.4147, 0, 0], ["Au", "1a", 0, 0, 0], ["Au", "2d", "1/3", "2/3", 0.5], ["Al", "3g", 0.7613, 0, 0.5]], "relaxed_in": "r²SCAN", "starting_structure": "a calculated one from the Alexandria database"}, "ground_state": {"method": "r²SCAN", "program": "dft", "energy_above_hull_meV_per_atom": 12, "magnetic_order": "none"}, "notes_on_the_results": {"notes": ["The free electrons' plasma energy is 3.58 eV (2.9 across c and 4.6 along c). The plasmon is given for light polarised along c, where the crystal conducts best. That polarisation's ε₁ first rises through zero at 0.97 eV, but with an ε₂ of 19 that is too damped to count as a plasmon. The lowest zero that is sharp, or has little loss, is the plasmon at 13.41 eV.", "Up to 8 eV, the mean ε₂ of the transitions between bands has local peaks of 33 at 1.2 eV and 5.1 at 7.1 eV. For light polarised along c, the ε₂ of the transitions between bands is already over 1 at 0.3 eV, the lowest energy that is looked at, so no onset is given. A clear window, in which it stays under 1 just above the plasmon, is looked for only where the plasmon lies under 5 eV.", "At 633 nm, by axis, ε is 0.62 + 19i across c and −7.2 + 20i along c. Depending on the polarisation, it reflects 52% across c and 61% along c, a contrast of 9 points.", "The absorption of a small sphere of it in water has no strong, clear peak between 0.5 and 5 eV, but rises to 68 μm² per μm³ by 5 eV. The sphere's plasmon needs ε₁ near −3.5 and a small ε₂.", "From 3.42 eV to 4.36 eV, ε₁ is negative for one polarisation and positive for another, and that is the widest of several such stretches. But to count as hyperbolic it has to be larger in size than ε₂ in both, and no such range is 0.05 eV wide. Within that stretch it comes nearest at 4.12 eV, where ε is −3.1 + 8.1i across c and 2.3 + 9.3i along c.", "The remaining notes are on the crystal's structure and ground state.", "The crystal lies 12 meV per atom above another structure of this formula, one from the Materials Project in space group Pnma."]}, "run_times": {"this_property": ["r²SCAN single point with independent-particle optics (9 atoms, 396 k-points, 120 bands, k·p interpolation between the k-points): 81 s on 4 vCPUs (AMD EPYC)."]}}